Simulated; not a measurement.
{"formula": "TiP2S6", "space_group": "Fdd2", "property": "lattice thermal conductivity", "of": {"temperature_K": 300}, "method": {"name": "the phonons' Boltzmann equation with three-phonon, four-phonon and isotope scattering, and wave-like tunnelling between branches, on forces from r²SCAN", "program": "The DFT code, phono3py 4.13 and FourPhonon 1.3, with our own scripts for the force constants", "known_error": "In our test of r²SCAN near 300 K on 44 crystals that are bonded in three dimensions, it lay typically 13% above single crystals' measured values and 50% above polycrystals', and one in ten was off by a factor of 2."}, "notes": ["The conductivity is a mean over directions, for the perfect lattice as it is at 0 K, whether or not that survives to this temperature.", "The force constants were fitted to the forces in 78 randomly displaced supercells, with Born charges found by perturbation theory with r²SCAN.", "The strongest bonds set the cubic forces' share, which says little of a loosely held atom.", "The carriers' medians are weighted by the heat that each mode carries, and that of the free path needn't be the product of the other two. These medians follow whichever modes still carry the heat, so more scattering can raise them.", "The carriers' speed along a direction is only its part that way, and the figures that name no direction are of the mean.", "Branches are counted from the lowest at each wavevector.", "The phonons' mesh has 420 wavevectors, and a listed mode's share of the heat is that of all its equivalent wavevectors together. The modes nearest Γ also stand for the longer waves that the mesh misses, so their shares, and those of the lowest frequencies, depend on the mesh. The four-phonon rates are sampled at random, so the lifetime and share of a mode that is scattered mostly that way can be far off.", "Tunnelling between branches is in the conductivity, and is left out of the shares of the heat and of the medians.", "The grains' walls are taken to scatter every phonon. The values by axis within one grain have the bulk crystal's tunnelling.", "An element's sites are numbered in the order in which the structure lists them.", "Wavevectors q are in the reciprocal axes of the conventional cell.", "The remaining notes are on the crystal's structure and ground state.", "The gap in r²SCAN is typically 20 to 30% too narrow, by our tests."], "caution": "Some of these results are doubtful; see the notes after them.", "structure": {"cell": {"a": 7.944, "b": 11.28, "c": 21.172}, "sites": [["Ti", "8a", 0, 0, 0], ["P", "16b", 0.1086, 0.0626, 0.1634], ["S", "16b", 0.0188, 0.2292, 0.1738], ["S", "16b", 0.0308, 0.2723, 0.3293], ["S", "16b", 0.016, 0.2157, 0.9864]], "relaxed_in": "r²SCAN", "starting_structure": "a measured one from the Crystallography Open Database"}, "values": {"conductivity_W_per_m_K": 2.7, "conductivity_by_axis_W_per_m_K": {"a": 1.4, "b": 3.1, "c": 3.6}, "isotopically_pure_conductivity_W_per_m_K": 2.7, "conductivity_in_100_nm_grains_W_per_m_K": 1.8, "conductivity_by_axis_within_one_100_nm_grain_W_per_m_K": {"a": 1.0, "b": 2.2, "c": 2.3}, "frequency_below_which_heat_is_carried_in_100_nm_grains_cm-1": {"50%": 42, "90%": 115}, "percent_of_heat_by_the_lowest_three_branches_in_100_nm_grains": 63, "lattice_thermal_diffusivity_mm2_per_s": 2.0, "isochoric_heat_capacity_MJ_per_m3_K": 1.32, "heat_carriers": {"median_free_path_nm": 33, "median_speed_km_per_s": 2.2, "median_lifetime_ps": 16, "percent_of_heat_capacity_that_carries_half_the_heat": 1.5}, "heat_carriers_along_the_best_direction": {"median_speed_km_per_s": 2.3, "median_lifetime_ps": 16, "percent_of_heat_capacity_that_carries_half_the_heat": 0.61}, "heat_carriers_along_the_worst_direction": {"median_speed_km_per_s": 1.3, "median_lifetime_ps": 17, "percent_of_heat_capacity_that_carries_half_the_heat": 0.52}, "frequency_below_which_heat_is_carried_cm-1": {"50%": 35, "90%": 104}, "percent_of_heat_by_frequency_cm-1": {"0 to 20": 19, "20 to 40": 41, "40 to 60": 19, "60 to 80": 8, "80 to 100": 2, "100 to 120": 5, "120 to 140": 2, "over 140": 4}, "percent_of_heat_by_branch": {"1": 21, "2": 22, "3": 29, "4": 6, "5": 6, "6": 2, "7 to 54": 13}, "modes_that_carry_the_most_heat": [{"branch": 3, "at": "q = (1/7, 0, 1/3)", "equivalent_wavevectors": 4, "frequency_cm-1": 29, "speed_km_per_s": 4.7, "lifetime_ps": 47, "percent_of_heat": 5.1}, {"branch": 3, "at": "q = (0, 0, 1/3)", "equivalent_wavevectors": 2, "frequency_cm-1": 27, "speed_km_per_s": 5.1, "lifetime_ps": 55, "percent_of_heat": 3.7}, {"branch": 3, "at": "q = (1/7, 1/5, 1/3)", "equivalent_wavevectors": 8, "frequency_cm-1": 36, "speed_km_per_s": 3.6, "lifetime_ps": 25, "percent_of_heat": 2.9}, {"branch": 3, "at": "q = (0, 1/5, 0)", "equivalent_wavevectors": 2, "frequency_cm-1": 19, "speed_km_per_s": 2.8, "lifetime_ps": 100, "percent_of_heat": 2.5}, {"branch": 3, "at": "q = (0, 1/5, 1/3)", "equivalent_wavevectors": 4, "frequency_cm-1": 34, "speed_km_per_s": 3.6, "lifetime_ps": 26, "percent_of_heat": 1.7}, {"branch": 2, "at": "q = (0, 1/5, 0)", "equivalent_wavevectors": 2, "frequency_cm-1": 14, "speed_km_per_s": 2.5, "lifetime_ps": 82, "percent_of_heat": 1.6}, {"branch": 2, "at": "q = (0, 1/5, 1/3)", "equivalent_wavevectors": 4, "frequency_cm-1": 16, "speed_km_per_s": 2.3, "lifetime_ps": 63, "percent_of_heat": 1.6}, {"branch": 2, "at": "q = (1/7, 1/5, 0)", "equivalent_wavevectors": 4, "frequency_cm-1": 17, "speed_km_per_s": 2.3, "lifetime_ps": 49, "percent_of_heat": 1.4}], "heat_capacity_weighted_anharmonic_linewidth_percent_of_frequency": 1.3, "cubic_forces_at_classical_thermal_displacements_percent_of_harmonic": 17, "four_phonon_percent_of_heat_carrying_phonons_scattering": 17, "tunnelling_percent_of_conductivity": 7}, "ground_state": {"method": "r²SCAN", "program": "dft", "energy_above_hull_meV_per_atom": 0, "magnetic_order": "none"}, "notes_on_the_results": {"notes": ["The conductivity would be 20% higher without four-phonon scattering, and 4% higher in the relaxation-time approximation.", "Our own correction for the longest sound waves, which phono3py's mesh samples poorly, gives 10% of the conductivity.", "Tunnelling isn't calculated again for the mean values without four-phonon scattering, with one isotope of each element and in grains, but is held at 0.18 W/(m K).", "By the fitted force constants, the lowest optical mode at Γ is 41 cm⁻¹, with 73% of its kinetic energy on S (38% on S3 and 24% on S1) and 19% on P; and the lowest mode of the waves that double the cell, at the zone-boundary point q = (0, 0, 1), is 15 cm⁻¹, with 68% of its kinetic energy on S (28% on S3 and 22% on S1), 18% on P and 13% on Ti. Under 40 cm⁻¹ the fit can be off by tens of cm⁻¹, and can hide a weak instability.", "In its harmonic spectrum, by frozen waves, a mode at Γ or on the zone's boundary is too soft, beside the calculation's noise, to be sure of its frequency or that it's real.", "The remaining notes are on the crystal's structure and ground state.", "Its volume ends 9% larger and its cell's a ends 7% longer than in the measured structure from which it began, which is beyond the usual error."]}, "run_times": {"this_property": ["Drawing of randomly displaced supercells: 2 s on 4 vCPUs (AMD EPYC).", "r²SCAN single point, 82 runs: from 7 s (54 atoms, 4 k-points) to 34 s (72 atoms, 6 k-points) on 16 vCPUs, summing to 23 min.", "r²SCAN DFPT permittivity and Born charges with their ground state (18 atoms, 32 k-points, further k-points of its own for the field's response): 19 s on 16 vCPUs (AMD EPYC).", "phono3py and FourPhonon, phonon Boltzmann transport with three-phonon scattering and randomly sampled four-phonon processes, after a fit of force constants to given forces (18 atoms, 420 three-phonon q-points): 4.6 min on 16 vCPUs (AMD EPYC).", "Together these used 7.5 vCPU-hours."]}}